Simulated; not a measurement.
{"film": "amorphous In–Zn oxide (In:Zn = 1:5)", "defect": "one F in place of an O", "series": "F atoms in place of O in amorphous In–Zn oxide (In:Zn = 1:5), from site to site", "method": "Plane-wave PAW DFT in our DFT code, at the one k-point (¼, ¼, ¼) and at the film's own fixed lattice. r²SCAN found the structures, with the middle of a smooth cutoff at 330 eV in the searches and then at 540 eV. HSE06, DD-PBE0 and HISS are single points at those structures, at 510 eV. DD-PBE0 has 1/ε∞ = 0.253 of exact exchange, by the film's calculated ε∞, and HISS is a double range-separated hybrid. An even number of electrons was relaxed without spin, and then tested for a lower magnetic state in r²SCAN, but not in the hybrids. \"HSE06, relaxed\" is no single point, but has each structure converged again in HSE06. At each charge DFT relaxed starting structures about the site. Where a first round of those gave a form of the wanted sort, with an even number of electrons, a learned potential proposed more. The lowest form of that sort was taken, which needn't be the lowest in the cell. Where hops were searched, it then settled, step by step, into any lower minimum that it reaches with its charge kept, either over less than 0.2 eV or, if that minimum is no hop away, by a way no higher than its lowest hop. The film wasn't annealed about it. At +1 it's the ion F⁻ at the chosen O's site, or within 2.5 Å of it. At −1, r²SCAN searched for a form that traps two further electrons on metals, of which one lies within 4.2 Å of that site or of the ion. Where there is none, or the level (+1/−1) lies over the conduction edge, it's a shallow donor as far as this search shows, and any such trap is at most metastable. Its starts had the ion at or beside its site, so that form and level are for an ion that has had no time to diffuse away. Parting into a neutral vacancy and a distant ion is often lower, and is estimated apart, where both were calculated. That adds the vacancy's formation energy to that of the added ion that is its cell's lowest in r²SCAN, with no interaction or barrier. Charge 0 wasn't searched, since all three traps of one electron that we tested gave it to the band in a larger cell. A formation energy has the Fermi level at the same method's conduction edge, counts F from ½F₂ and O from ½O₂ at rest, and has Kumagai and Oba's correction for a charge's images. A level (q/q′) is the Fermi level at which those charges' lowest forms tie. Unless they say otherwise, levels are counted from the same method's conduction edge in the perfect cell, with its atoms at rest, so a positive one is in the band. The valence edge is that cell's highest filled level, and a level under it means that the holes would rather be in the band. Two charges' forms may lie at different places, and what is calculated from both then includes the energy of that move. The edges are from a 2×2×2 mesh through Γ. Electrons that spread over more than a quarter of the atoms are the band's, and give no value. Atoms' charges and spins, lengths and harmonic wavenumbers are r²SCAN's, the last with all but the defect's own atoms held. A free energy adds the ideal gases, those atoms' modes and an O₂'s spin states, less the chosen O's three modes for each O of the film that those atoms include or replace, and no other change in the film's vibrations or edges. To see whether the glass itself had relaxed, each of r²SCAN's forms was undone and relaxed, which can miss a gain. A form one hop away wasn't, and may include one. It's the end of a hop that was recorded, and others may end lower. In, Ga and Zn count as bonded to O, F or N within 2.65, 2.35 and 2.5 Å, and to Cl within 0.35 more. Two anions are bonded within 2.1 Å, or 2.3 with Cl. A metal's count of O leaves out an added O₂. Its bond to O is broken or made if it passes that length by 0.15 Å on both sides. Coordinates are in Å from the middle of the defect's anions, or from the O that has most of a lone hole, as are a form's distances to the chosen site and to other forms. The film's change leaves out any atom that is added or taken out, with its bonds.", "film's_making": "The film is modelled by 6 cubic, periodic and stoichiometric cells of 150 atoms, with no surface and no hydrogen of their own. A learned potential cooled each from a melt, at 30 K/ps from 1,900 to 700 K, at no pressure. Most compositions were cooled more slowly, but those like this one then tend to crystallise. 2 more of this film's cells were dropped for beginning to crystallise. r²SCAN relaxed the cells to zero pressure, though a cube keeps a shear stress of about 1 GPa, and aged them: it put a vacancy (neutral, and +2) or a proton at each O, or a hydride beside each metal atom, relaxed, undid that and relaxed again, and kept any form that was over 0.04 eV lower with no O–O or metal–metal bond. A wider search can still find lower ones. A sputtered or ALD film isn't made so, and its structure may differ.", "known_errors": "At 30 sites of ten such defects in three compositions, r²SCAN's search was repeated with up to twice the starts and other random shakes. Of their 55 forms, 51 kept their energy within 0.05 eV. The other four differed by 0.3 to 0.5 eV (20 to 35% of r²SCAN's mean gap), two each way, so a search can miss a lower form. The two that fell were among the five traps beside F or Cl, so the level (+1/−1) may well be too high, there by 0.15 eV. In cells four times as large, relaxed again in r²SCAN at the lower cutoff and with no new search, 55 formation energies moved by 0.13 eV, and 39 levels by 0.12 (root mean squares; both about 9% of that gap). Those of charged added O, of two holes and of two trapped electrons moved by up to 0.5. At the same structures, 16 r²SCAN levels differed in VASP by 0.04 eV, and 47 formation energies by 0.08 (root mean squares; 3 and 6% of that gap). From each method's conduction edge, 27 two-electron levels of added O, and of N, F or Cl in an O's place, lay on average 0.60 eV higher in r²SCAN than in the RPA with G₀W₀'s edge, and 0.42 higher in HSE06 (20 and 14% of G₀W₀'s gap). DD-PBE0's and HISS's differed from the RPA's by 2 and 4% of it (root mean squares).", "lab_check": "No energy or level of this defect in an amorphous film was compared with a measurement, so those and their trends with composition are unchecked. In crystals, the enthalpies of making ZnF₂ and GaF₃ from their metals' oxides and F₂, with O₂ given off, were compared with measured ones, at 298 K and with r²SCAN's harmonic modes. HSE06's were 2.5% off (0.05 eV for each F; a root mean square), within our bar of 0.2 eV, r²SCAN's and DD-PBE0's 3%, and HISS's 6%. In crystalline In₂O₃ and ZnO, r²SCAN's search found no form that traps further electrons. That agrees with measured films of In₂O₃ and (Mg,Zn)O, in which F is a shallow donor, though most of their F gives no carrier. HSE06's gap of amorphous InGaZnO₄ is 21% under measured ones, and DD-PBE0's and HISS's are 8 to 9% over.", "cell": {"atoms": "In12 Zn60 O78", "side_Å": 12.24, "film's_density_g/cm³": 5.92}, "site": "cell 2, site 143 (InZn3), an O that was chosen at random, apart from its cell's others", "that_O_in_the_perfect_film": {"its_metals_(and_how_many_O_each_has)": "Zn at 1.96 Å (4 O), Zn at 1.98 Å (4 O), Zn at 2.00 Å (4 O), In at 2.23 Å (5 O)", "Bader_charge_e": -1.28, "electron's_potential_energy_over_the_mean_at_O_eV": -0.1, "atoms_within_3.5_Å_of_it_xyz": "O 0.00 0.00 0.00; Zn -0.56 -1.78 -0.60; Zn 1.43 0.68 -1.18; Zn 0.53 0.05 1.93; In -1.77 1.19 0.64; O -1.30 2.06 -1.31; O 1.20 -2.64 -0.39; O -0.58 1.72 2.30; O -1.28 -1.44 -2.34; Zn -1.80 0.49 -2.46; O 2.41 0.21 1.93; O -0.53 -1.20 2.89; Zn 2.83 -1.65 -0.68; O 1.15 0.22 -3.16; O -3.06 -0.35 1.38; O 2.07 2.49 -1.14"}, "cell's_gap_eV": {"r²SCAN": 0.86, "HSE06": 1.95, "DD-PBE0": 2.67, "HISS": 2.81, "HSE06, relaxed": 1.99}, "calculated_static_permittivity_in_the_correction": 12.1, "charges": [{"charge": "+1", "starting_structures": "26", "it_is": "a fluoride ion", "its_anions": [{"atom": "F", "its_metals_(and_how_many_O_each_has)": "Zn at 2.14 Å (3 O), Zn at 2.15 Å (3 O), Zn at 2.17 Å (3 O), In at 2.56 Å (4 O)", "Bader_charge_e": -0.8}], "from_the_chosen_site_Å": 0.16, "film's_change": {"furthest_move": "Zn by 0.32 Å"}, "atoms_within_3.5_Å_xyz": "F 0.00 0.00 0.00; Zn -0.72 -1.92 -0.60; Zn 1.55 0.73 -1.29; Zn 0.38 0.12 2.13; In -2.05 1.30 0.80; O -1.44 2.03 -1.12; O 1.05 -2.60 -0.32; O 2.23 0.26 1.96; O -1.41 -1.37 -2.26; O -0.74 1.75 2.34; Zn -1.97 0.55 -2.37; O -0.71 -1.18 2.90; Zn 2.71 -1.67 -0.63; O 1.04 0.25 -3.13; O 1.95 2.57 -1.09; O 3.41 0.18 -0.63", "its_own_atoms'_wavenumbers_cm⁻¹": [280, 256, 181], "formation_energy_eV": {"r²SCAN": -1.16, "HSE06": -0.96, "DD-PBE0": -0.65, "HISS": -0.67, "HSE06, relaxed": -0.95}, "of_which_the_images'_correction_in_r²SCAN_eV": 0.13, "to_add_for_a_free_energy_eV": {"against": "1 bar of F₂ and 0.2 bar of O₂", "100 °C": -0.08, "250 °C": -0.12, "400 °C": -0.15}}, {"charge": "−1", "starting_structures": "42, of which 34 shared their charge with a band, or had no bond to hold it", "it_is": "a fluoride ion, with two electrons trapped near it", "its_anions": [{"atom": "F", "its_metals_(and_how_many_O_each_has)": "Zn at 1.95 Å (2 O), Zn at 2.10 Å (3 O), In at 2.16 Å (4 O)", "Bader_charge_e": -0.81}], "trapped_electrons": {"of_the_highest_filled_level": "Zn with 3 O has 16% (and gains 0.49 e), Zn with 2 O has 12% (and gains 0.28 e), Zn with 4 O has 5% (and gains 0.07 e)", "closest_of_those_metals": "Zn–Zn at 2.47 Å, against 3.22 in the perfect film"}, "from_the_chosen_site_Å": 0.98, "film's_change": {"furthest_move": "Zn by 1.00 Å", "move_over_0.5_Å": "1 Zn", "bonds_broken": "1 Zn–O"}, "atoms_within_3.5_Å_xyz": "F 0.00 0.00 0.00; Zn 0.85 -0.77 -1.58; Zn 1.13 0.52 1.69; In -1.30 1.70 0.29; Zn -0.47 -2.25 1.28; O 0.07 -0.75 2.56; O -2.50 0.12 0.97; O 0.06 2.19 1.78; O -1.60 -2.48 -0.25; O -0.61 2.38 -1.67; O -0.51 -0.95 -2.90; O 1.89 -2.26 -0.92; Zn 2.41 1.10 -1.94; O 2.95 0.65 1.35; Zn -1.13 0.95 -2.98; In -3.17 -1.21 -0.75", "its_own_atoms'_wavenumbers_cm⁻¹": [442, 277, 192], "trapped_electrons'_Kohn–Sham_level_from_the_conduction_edge_eV": {"r²SCAN": 0.5, "HSE06": 0.15, "DD-PBE0": -0.48, "HISS": -0.08, "HSE06, relaxed": -0.33}, "formation_energy_eV": {"r²SCAN": 1.3, "HSE06": 1.23, "DD-PBE0": 0.95, "HISS": 1.08, "HSE06, relaxed": 1.18}, "of_which_the_images'_correction_in_r²SCAN_eV": 0.09, "to_add_for_a_free_energy_eV": {"against": "1 bar of F₂ and 0.2 bar of O₂", "100 °C": -0.06}}], "between_the_charges'_forms_in_r²SCAN_Å": {"+1 and −1": 1.1}, "levels_from_the_conduction_edge_eV": {"(+1/−1)": {"r²SCAN": 1.23, "HSE06": 1.1, "DD-PBE0": 0.8, "HISS": 0.87, "HSE06, relaxed": 1.06}}, "stablest_of_these_charges_at_the_conduction_edge,_before_any_hop": {"r²SCAN": "+1", "HSE06": "+1", "DD-PBE0": "+1", "HISS": "+1", "HSE06, relaxed": "+1"}, "those_methods_agree_on_it": true, "formation_energy_of_this_site's_bare_vacancy,_before_any_settling_elsewhere,_by_charge_eV": {"+2": {"r²SCAN": 3.5, "HSE06": 3.74, "DD-PBE0": 4.39, "HISS": 4.7, "HSE06, relaxed": 3.76}, "0": {"r²SCAN": 3.78, "HSE06": 3.55, "DD-PBE0": 3.57, "HISS": 3.97, "HSE06, relaxed": 3.54}}, "energy_of_filling_it_from_½F₂,_with_electrons_at_the_conduction_edge_eV": {"from charge 0 to +1": {"r²SCAN": -4.94, "HSE06": -4.51, "DD-PBE0": -4.22, "HISS": -4.65, "HSE06, relaxed": -4.49}, "from charge +2 to +1": {"r²SCAN": -4.66, "HSE06": -4.71, "DD-PBE0": -5.04, "HISS": -5.37, "HSE06, relaxed": -4.71}}, "if_it_parts_into_that_vacancy_and_a_distant_ion": {"added_ions_compared_in_this_cell": 2, "formation_energy_of_the_lowest_at_−1_eV": {"r²SCAN": -2.65, "HSE06": -2.59, "DD-PBE0": -2.92, "HISS": -3.12, "HSE06, relaxed": -2.6}, "its_sum_with_the_neutral_vacancy's_eV": {"r²SCAN": 1.13, "HSE06": 0.96, "DD-PBE0": 0.66, "HISS": 0.85, "HSE06, relaxed": 0.94}, "that_sum_over_the_searched_form_at_−1_eV": {"r²SCAN": -0.17, "HSE06": -0.27, "DD-PBE0": -0.29, "HISS": -0.22, "HSE06, relaxed": -0.24}, "level_(+1/−1)_with_that_sum,_from_the_conduction_edge_eV": {"r²SCAN": 1.15, "HSE06": 0.96, "DD-PBE0": 0.65, "HISS": 0.76, "HSE06, relaxed": 0.95}}, "notes": ["At charge −1, in r²SCAN, HSE06 and HISS, the highest filled level lies over the conduction edge or within 0.3 eV of it, so in a larger cell the band may take its electrons.", "In r²SCAN, HSE06, DD-PBE0, HISS and relaxed HSE06 it's a shallow donor here, unless the ion can leave its site behind, and this form at −1 is at most metastable."], "note_on_the_runs": "A run of rough relaxations has up to four, with the time of all and the steps of the longest.", "run_times": ["rough r²SCAN relaxations of a search, in our DFT code, 24 runs (150 atoms): 68 to 912 s each on 4 vCPUs (AMD EPYC, Intel Xeon).", "relaxations with a learned potential, and not DFT (150 atoms): 6 s on one shared H100.", "r²SCAN relaxation and single point, in our DFT code, 3 runs (150 atoms): 249 to 415 s each on 8 vCPUs (AMD EPYC, Intel Xeon).", "single points in HSE06, DD-PBE0, HISS, with the search for lower states, in our DFT code, 3 runs (150 atoms): 39 to 87 s each on one H100.", "HSE06 relaxation and single point, in our DFT code, 3 runs (150 atoms): 20 to 36 s each on one H100.", "r²SCAN force constants by finite differences, in our DFT code, 3 runs (150 atoms): 191 to 258 s each on 8 vCPUs (AMD EPYC, Intel Xeon).", "the molecule F₂ in each method, with its modes, in our DFT code (2 atoms): 143 s on 8 vCPUs (AMD EPYC).", "the molecule O₂ in each method, in our DFT code (2 atoms): 44 s on one H200.", "single points in r²SCAN, HSE06, DD-PBE0, HISS, with the search for lower states, in our DFT code (150 atoms): 101 s on one H100.", "single points in HSE06, with the search for lower states, in our DFT code (150 atoms): 36 s on one H100."]}